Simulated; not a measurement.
{"formula": "KAcCu2Sb2", "space_group": "P-3m1", "property": "band gap", "method": {"name": "HSE06, without phonons or spin–orbit coupling, but for the values that name the coupling", "program": "dft", "known_error": "In our tests HSE06 closed several narrow gaps, of up to 0.3 eV, and an optical one of 0.75 eV. A zero can also be false where the real crystal has a lower symmetry."}, "structure": {"cell": {"a": 4.511, "c": 9.423}, "sites": [["K", "1a", 0, 0, 0], ["Ac", "1b", 0, 0, 0.5], ["Cu", "2d", "1/3", "2/3", 0.274], ["Sb", "2d", "1/3", "2/3", 0.734]], "relaxed_in": "r²SCAN+rVV10", "starting_structure": "a calculated one from the Alexandria database"}, "values": {"band_gap_eV": 0.0, "band_gap_with_spin_orbit_eV": 0.0}, "ground_state": {"method": "r²SCAN+rVV10", "program": "dft", "energy_above_hull_meV_per_atom": 27, "band_gap_eV": 0.0, "band_gap_with_spin_orbit_eV": 0.0, "magnetic_order": "none"}, "notes_on_the_results": {"notes": ["The valence and conduction bands overlap, by at least 0.18 eV.", "When HSE06 is made self-consistent with spin–orbit coupling, any gap is still under 0.05 eV."]}, "run_times": {"this_property": ["HSE06 single point with band energies (6 atoms, 108 k-points, bands at 2 k-points): 47 s on 16 vCPUs (Intel Xeon).", "HSE06+SOC single point with band energies (6 atoms, 108 k-points, bands at 1 k-point): 69 min on 32 vCPUs (Intel Xeon).", "Together these used 37 vCPU-hours."]}}